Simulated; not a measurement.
{"formula": "Cs3Pd2Cl7", "space_group": "I4/mmm", "property": "refractive index and optical absorption", "method": {"name": "r²SCAN+rVV10 by independent particles, moved to HSE06's gap, without excitons, local fields, phonons or spin–orbit coupling", "program": "dft", "known_error": "We have no test on magnets, and in our tests on 54 other crystals with direct gaps over 1.2 eV, it missed the refractive index measured below the gap by 3% on average."}, "notes": ["The onsets share the error of HSE06's gap. In our one test on a magnet of a 4d or 5d metal HSE06's gap was about 2 eV wider than the measured one, and in 44 magnetic insulators of 3d metals it missed by 0.7 eV on average.", "The remaining notes are on the crystal's structure and ground state.", "Without a U, the gap in r²SCAN+rVV10 of a compound with moments on an open d shell can be several times too narrow.", "r²SCAN+rVV10 can choose the wrong magnetic order, or give one to a crystal that really has none."], "caution": "Some of these results are doubtful; see the notes after them.", "values": {"refractive_index_at_long_wavelengths": 2.54, "electronic_permittivity": 6.47, "refractive_index_at_589_nm": 4.48, "refractive_index_at_589_nm_by_polarisation": {"across c": 5.12, "along c": 2.79}, "birefringence_at_long_wavelengths": 0.485, "birefringence_at_589_nm": 2.327, "abbe_number": null, "onset_of_direct_absorption_at_1_per_μm_eV": 2.2, "onset_above_band_gap_eV": 0.25, "onset_of_direct_absorption_at_10_per_μm_eV": 2.2, "direct_absorption_at_589_nm_per_μm": 0, "efficiency_of_an_ideal_solar_cell_0.5_μm_thick_by_direct_absorption_percent": 16.0}, "structure": {"cell": {"a": 5.016, "c": 26.625}, "sites": [["Cs", "2a", 0, 0, 0], ["Cs", "4e", 0, 0, 0.1828], ["Pd", "4e", 0, 0, 0.4064], ["Cl", "2b", 0, 0, 0.5], ["Cl", "4e", 0, 0, 0.3128], ["Cl", "8g", 0, 0.5, 0.0931]], "relaxed_in": "r²SCAN+rVV10", "starting_structure": "a calculated one from the Alexandria database"}, "ground_state": {"method": "r²SCAN+rVV10", "program": "dft", "energy_above_hull_meV_per_atom": 0, "magnetic_order": "antiferromagnetic"}, "notes_on_the_results": {"notes": ["Every transition is moved up by 1.17 eV, which makes the least direct gap 2.20 eV, as in HSE06. The band gap in HSE06 is 1.95 eV, and without phonons nothing is absorbed between the two.", "The transition across r²SCAN+rVV10's least direct gap is allowed: its Kane energy 2|p|²/m is 1.93 eV, as a mean over polarisations (2.9 across c and 0.00 along c).", "The polarisations' onsets lie close together: their spread, from where one reaches 1 per μm to where all do, is 0.05 eV.", "Up to 9 eV, the mean ε₂, smoothed by 0.1 eV, has peaks of 20 at 2.3 eV, 1.4 at 3.9 eV, 1.2 at 4.8 eV and 0.74 at 5.8 eV.", "The mean index doesn't rise from 656 nm to 486, where it is 3.45 and 2.71, so it has no Abbe number.", "Sunlight (AM1.5G) offers 15.7 mA/cm² above the band gap of 1.95 eV, of which a film 500 nm thick on a mirror, with no reflection at its front, absorbs 10.6 by direct transitions. With only the radiative loss of a perfect absorber with that gap, a film's efficiency would be 16.0%. That is as uncertain as the absorption near the edge.", "The shift exceeds the gap that it corrects, so the strength of the absorption near the edge is uncertain. Where that absorption is strong, the index is uncertain too, even at long wavelengths. In a magnet one shift for all transitions is crude, and those within an ion's own shell, which colour many such crystals, are missing."]}, "run_times": {"this_property": ["HSE06 single point with band energies (24 atoms, 15 k-points, bands at 7 k-points, spin-polarised): 98 s on 32 vCPUs (Intel Xeon).", "r²SCAN+rVV10 single point with independent-particle optics (24 atoms, 72 k-points, 251 bands, k·p interpolation between the k-points, spin-polarised): 2.8 min on 16 vCPUs (Intel Xeon).", "r²SCAN+rVV10 single point with independent-particle optics (24 atoms, 72 k-points, 1 k-point for the optics, 57 empty bands, spin-polarised): 74 s on 16 vCPUs (Intel Xeon).", "Together these used 1.9 vCPU-hours."]}}